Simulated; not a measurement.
{"formula": "NbS2Cl2", "space_group": "C2/m", "property": "relaxed structure and ground state", "method": {"name": "r²SCAN0", "program": "dft", "in_general": "The crystal is relaxed with density functional theory in a plane-wave PAW code, using r²SCAN0, a hybrid of r²SCAN with a quarter of exact exchange, with spin. DFT starts from a learned potential's guess (PET-MAD or PET-OMat) where that lies near the starting structure, and from the starting structure too where the guess goes far. A few collinear magnetic orders are tried wherever a moment survives, and the relaxation keeps the starting symmetry unless such an order lowers it. All this is at 0 K, for perfectly ordered crystals, without zero-point energy, spin–orbit coupling, a Hubbard U or long-range dispersion forces. Here r²SCAN relaxes each crystal first and searches its magnetic orders. r²SCAN0 then relaxes it again on a coarser k-mesh, and its energy is corrected to the usual mesh by the change that r²SCAN shows between the two. In HSE06, where we tested it, that leaves an error of about 2 meV per atom in an insulator, and up to 20 in a metal. Where both functionals give a crystal no moments and a gap of over 0.15 eV, and r²SCAN shows that the coarser mesh displaces its structure, that is corrected in the same way."}, "structure": {"cell": {"a": 6.299, "b": 11.059, "c": 7.043, "beta": 110.86}, "sites": [["Nb", "4g", 0, 0.1282, 0], ["S", "4i", 0.148, 0, 0.3065], ["S", "4i", 0.3397, 0, 0.1337], ["Cl", "8j", 0.2232, 0.2073, 0.7826]], "relaxed_in": "r²SCAN0", "starting_structure": "a measured one from the Crystallography Open Database", "before_relaxation": {"space_group": "C2/m", "cell": {"a": 6.278, "b": 11.091, "c": 6.693, "beta": 111.06}, "sites": [["Nb", "4g", 0, 0.1295, 0], ["S", "4i", 0.1468, 0, 0.3242], ["S", "4i", 0.3441, 0, 0.1477], ["Cl", "8j", 0.2214, 0.2077, 0.7653]]}}, "values": {"volume_Å3_per_atom": 22.93, "density_g_per_cm3": 3.3, "formation_energy_eV_per_atom": -1.301, "band_gap_eV": 3.48, "least_direct_gap_eV": 3.48, "magnetic_order": "none"}, "measured": ["Measured at an unlisted temperature: a = 6.278 Å, b = 11.091 Å, c = 6.693 Å and β = 111.06° (Rijnsdorp et al., Journal of Solid State Chemistry 30, 365, 1979; COD 1522781). The relaxed volume is 5.4% larger. In the measured cell, the relaxed fractional coordinates put every atom within 0.13 Å of its measured place."], "notes_on_the_results": {"notes": ["Relaxed NbS₂Cl₂: space group C2/m, 10 atoms in the primitive cell, 22.93 Å³ per atom, 3.30 g/cm³", "Neighbours: Nb has 4 S (2 at 2.46 and 2 at 2.47 Å), 4 Cl (2 at 2.57 and 2 at 2.61 Å) and 1 Nb at 2.83 Å. S1 has 1 S at 2.00 Å and 2 Nb at 2.47 Å. S2 has 1 S at 2.00 Å and 2 Nb at 2.46 Å. Cl has 2 Nb at 2.57 and 2.61 Å (106° apart).", "The strongest bonds, judged by their lengths, form layers, and the shortest contact between those is S–S at 3.81 Å.", "Formation energy: −1.301 eV per atom, from bcc Nb (space group Im-3m), orthorhombic S₈ (space group Fddd) and Cl₂ molecules.", "Magnetism: no moments.", "r²SCAN had relaxed the crystal to 23.06 Å³ per atom.", "Band gap (r²SCAN0): 3.48 eV, direct, at the zone-boundary point k = (0, 1, 0.5). On this structure r²SCAN's gap is 1.79 eV, and direct. Here k is in the reciprocal axes of the conventional cell."]}, "run_times": {"this_calculation": ["r²SCAN single point, 3 runs (10 atoms): from 7 s (3×3×3 k-mesh) to 21 s (180 k-points) on 4 vCPUs (AMD EPYC), summing to 39 s.", "r²SCAN relaxation (10 atoms, 45 k-points, 8 steps): 15 s on 4 vCPUs (AMD EPYC).", "r²SCAN relaxation (10 atoms, 180 k-points, 2 steps): 4 s on 16 vCPUs (AMD EPYC).", "r²SCAN0 relaxation (10 atoms, 3×3×3 k-mesh, 6 steps): 36 s on 16 vCPUs (AMD EPYC).", "r²SCAN single point with band energies (10 atoms, 45 k-points, bands at 97 k-points): 7 s on 16 vCPUs (AMD EPYC).", "r²SCAN single point with band energies, 2 runs (10 atoms, 45 k-points): 10 s (bands at 11 k-points) and 15 s (bands at 28 k-points) on 4 vCPUs (AMD EPYC).", "r²SCAN0 single point with band energies (10 atoms, 45 k-points, bands at 2 k-points): 36 s on 16 vCPUs (AMD EPYC).", "Together these used 27 vCPU-minutes."]}}